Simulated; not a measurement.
{"material": "amorphous SiO₂/largely crystalline HfO₂ with an oxide layer of 50% C and 50% Dy", "family": "dipole layers between amorphous silica and largely crystalline hafnia", "design": {"dopant": "Dy", "codopant": "C", "share": 50}, "added_cations_1e14_per_cm2": {"C": 3.63, "Dy": 3.63}, "method": "Learned potentials made this structure. NEP89 quenched the two films, and PET-MAD relaxed them, and then, with every mass set to 25 u, melted the middle of the stack at 5000 K, held it at 3200 K for 4.5 ps, cooled it to 1400 K in 9 ps and then to 100 K, and relaxed it. r²SCAN in our DFT code at 500 eV (PAW, Γ point, dipole correction) then relaxed it for up to 12 steps, towards 0.12 eV/Å. Atoms tagged 0 stayed where the potentials put them, and those tagged 2 moved as one body. The undoped stacks' and crystalline oxides' values were calculated beforehand in our DFT code, with the same PAW files. A threshold shift is the vacuum step of a blank, which is the same stack with a layer of HfO₂, less this stack's. The learned potential is poor for open 4f shells, so it melted Y in place of Dy, and only the DFT relaxation tells the two apart. There Dy is trivalent, with its 4f electrons held in the core, so their levels are left out of the gap. In trials with C alone, no chain of bonds joined the silica to the hafnia in 12 of 16 cells. The shift of such a cell is that of two separate faces with the oxide between them, and not of a bonded gate stack. About half of the carbon was free CO₂.", "check_against_measurements": "This method missed its check: for six elements, differences between mean shifts were 0.32 V off, where 0.25 was allowed and predicting no change gives 0.44. That supports a large change's direction, and not its size. The other quantities are unchecked. No measured shift was compared for C. Measured with Dy alone, in other stacks: about −0.25 V from a 1 nm cap, of which an unknown share reached the interface (Van Elshocht et al., Journal of Vacuum Science and Technology B 27, 209, 2009).", "limits": "There is no silicon channel, gate metal or fixed charge, and the layer was put at the interface by hand. The potentials have no explicit long-range electrostatics. PET-MAD's energies favour large dipoles more than r²SCAN's do, so it probably exaggerates differences between layers. The slab's free faces can set its gap. The melt's height is fixed by an assumed volume for each oxide, which the added thickness mostly repeats.", "note": "This is one small glass. Its step scatters from glass to glass by 0.6 to 1.2 V, depending on the layer, so only the mean of many is a prediction. A state's shares are as our DFT code divides it among the atoms, and another division would give other shares.", "caution": "Some of these results are doubtful; see the notes after them.", "zero_of_the_shifts": "The blank only adds HfO₂ to HfO₂, which should shift nothing, yet its vacuum step lies 0.26 ± 0.05 V from that of the stack with no layer, for an unknown cause. So the zero of these shifts is unsure by about that much, and those from the blank were mostly more negative than the measured ones.", "threshold_shift_of_all_cells_V": {"mean": -0.302, "standard_error": 0.087, "cells": 124, "mean_from_the_stack_with_no_layer": -0.033}, "r2SCAN": {"vacuum_step_hafnia_less_silica_eV": -0.688, "slab_gap_eV": 4.394, "highest_filled_state_shares": {"Si": 0.01, "O": 0.93, "Hf": 0.0, "Dy": 0.05, "C": 0.0}, "lowest_empty_state_shares": {"Si": 0.0, "O": 0.4, "Hf": 0.6, "Dy": 0.0, "C": 0.0}, "threshold_shift_V": -0.274, "largest_force_left_eV_per_angstrom": 0.184, "dopants": {"C": {"effective_coordination_number": 2.19, "oxygen_bond_angstrom": 1.188, "share_of_its_oxygens_on_Si": 0.0, "share_of_its_oxygens_on_Hf": 0.11}, "Dy": {"effective_coordination_number": 4.62, "oxygen_bond_angstrom": 2.206, "share_of_its_oxygens_on_Si": 0.44, "share_of_its_oxygens_on_Hf": 0.5}}, "Si_O_Si_bridges": 45, "oxygens_on_one_Si": 6, "O_O_bonds": 0}, "structure_from_the_learned_potentials": {"cell_angstrom": [10.5, 10.5, 30.0], "elements": "Si O Si O O Si Si O Si O O O O Si O Si O O O O Si O Si O O Si Si Si O O O O Si O O Si O O O Si O O O Si O Si O O O O O O O Si Si O O O O O O O Si Si Si O Si O O Si O O Hf Hf Hf Hf Hf O O O Hf Hf O Hf Hf O O O O O O Hf O O O O O O Hf Hf O Hf O O O O O O Hf O O O Hf O Hf O Hf Hf O O O O O Hf O Hf O O O O O Hf Hf O Hf Hf O O O O O O O O O Dy O O O C O Dy C Dy O O O O Dy O C O C O O O", "tags": "1111001010010000000001011110000101010010101000101011001100011111111100112221222221112211211212121111121211121212221211212212121212211221211121221111111111111111111111", "positions_angstrom": [[6.996, 4.753, 9.133], [4.795, 2.508, 11.86], [0.978, 2.412, 12.069], [10.303, 1.286, 11.861], [0.617, 8.298, 5.823], [5.634, 7.336, 8.503], [5.225, 4.026, 11.423], [6.863, 6.361, 8.953], [9.842, 7.368, 10.907], [8.092, 10.269, 7.899], [0.619, 5.64, 5.958], [5.178, 8.145, 9.868], [3.835, 1.949, 5.332], [0.667, 4.243, 6.788], [4.625, 6.351, 7.677], [8.202, 0.136, 6.304], [4.425, 3.103, 7.574], [7.179, 9.641, 5.492], [0.771, 4.534, 8.387], [8.822, 2.155, 8.533], [4.677, 1.736, 8.412], [5.613, 4.172, 9.849], [8.435, 2.931, 7.166], [2.753, 8.991, 9.302], [10.268, 5.917, 10.319], [2.87, 6.112, 11.647], [3.77, 1.357, 11.22], [1.352, 7.004, 6.418], [7.817, 1.752, 6.181], [5.42, 7.312, 5.331], [9.778, 3.491, 6.466], [0.351, 8.432, 10.178], [3.579, 0.453, 5.975], [6.55, 4.505, 12.299], [2.006, 3.444, 6.356], [3.801, 8.793, 10.516], [9.753, 10.49, 5.824], [1.272, 7.04, 8.052], [3.196, 7.701, 11.524], [5.799, 8.831, 5.897], [4.274, 10.249, 11.197], [2.869, 7.014, 5.87], [2.339, 1.49, 11.884], [7.788, 0.97, 8.947], [6.238, 1.427, 8.736], [0.658, 9.84, 6.32], [8.12, 4.338, 10.226], [2.009, 0.063, 5.766], [0.824, 3.461, 10.81], [0.725, 9.852, 7.929], [8.043, 0.494, 10.46], [8.329, 7.779, 10.71], [3.978, 0.544, 7.553], [3.627, 3.347, 6.178], [9.432, 6.171, 13.469], [1.018, 3.142, 13.471], [5.976, 8.555, 7.49], [4.214, 4.76, 5.579], [7.401, 4.099, 7.689], [1.9, 5.856, 12.847], [10.083, 7.309, 12.536], [3.735, 1.837, 9.696], [8.068, 4.032, 11.814], [0.905, 4.835, 9.957], [8.722, 1.016, 11.934], [4.254, 5.219, 11.967], [1.246, 8.554, 8.855], [8.037, 2.475, 12.159], [4.566, 9.791, 5.414], [4.319, 6.324, 6.074], [3.692, 2.114, 17.255], [2.363, 5.528, 10.225], [6.884, 4.416, 23.137], [9.471, 2.663, 24.236], [4.221, 9.665, 24.228], [2.32, 4.371, 19.298], [9.473, 9.663, 24.233], [8.324, 0.916, 24.661], [5.475, 6.164, 22.653], [2.753, 6.165, 22.848], [1.637, 4.416, 23.14], [4.532, 6.06, 16.981], [3.836, 5.812, 19.332], [10.45, 2.416, 20.502], [9.47, 6.162, 24.235], [5.515, 4.419, 24.612], [9.582, 8.238, 20.161], [8.78, 5.93, 19.793], [0.264, 7.918, 24.602], [4.494, 0.642, 19.802], [6.325, 4.472, 20.924], [1.637, 7.916, 23.132], [1.27, 6.222, 18.948], [8.323, 4.416, 24.664], [3.566, 3.097, 20.101], [0.264, 4.411, 24.61], [10.188, 5.844, 14.886], [5.705, 1.301, 14.68], [2.704, 7.761, 19.184], [5.456, 2.474, 20.404], [6.687, 0.937, 21.074], [6.886, 7.911, 23.134], [4.286, 8.159, 20.349], [2.75, 2.668, 22.852], [6.418, 6.248, 18.767], [9.699, 0.666, 19.967], [5.662, 7.935, 12.815], [0.226, 2.658, 22.654], [5.409, 6.314, 20.538], [8.005, 6.162, 22.842], [6.767, 7.819, 21.007], [5.472, 2.674, 22.652], [6.888, 0.916, 23.134], [2.75, 9.666, 22.84], [0.372, 9.737, 20.528], [5.513, 0.917, 24.601], [7.645, 4.366, 18.962], [5.73, 9.729, 20.444], [8.324, 7.909, 24.661], [8.427, 4.553, 17.156], [8.0, 2.668, 22.847], [3.074, 7.92, 24.659], [1.734, 9.537, 18.999], [4.221, 2.667, 24.238], [1.475, 7.841, 21.032], [1.635, 0.916, 23.134], [6.201, 3.035, 18.708], [3.074, 0.914, 24.66], [1.121, 4.493, 20.968], [0.223, 9.667, 22.648], [5.515, 7.916, 24.605], [7.939, 7.784, 19.052], [8.338, 6.164, 16.096], [3.073, 4.419, 24.669], [4.222, 6.166, 24.238], [0.028, 6.345, 20.552], [5.473, 9.662, 22.645], [3.806, 5.89, 15.175], [3.592, 7.696, 17.424], [6.295, 6.273, 16.064], [0.23, 6.161, 22.655], [1.121, 2.795, 18.881], [0.264, 0.911, 24.608], [7.997, 9.663, 22.852], [7.953, 6.535, 14.051], [5.671, 6.221, 13.862], [10.27, 10.065, 15.499], [6.0, 3.573, 15.009], [1.261, 0.836, 16.732], [0.521, 0.188, 16.106], [3.161, 4.298, 17.267], [1.765, 4.804, 14.615], [4.2, 9.406, 15.255], [2.614, 1.106, 18.925], [1.547, 0.938, 21.023], [9.2, 4.797, 12.618], [6.812, 9.374, 18.881], [8.743, 7.62, 17.273], [6.96, 9.032, 11.696], [3.096, 3.108, 15.368], [5.847, 2.43, 14.844], [8.169, 10.383, 12.876], [3.328, 3.101, 16.585], [3.119, 9.734, 14.998], [5.279, 9.072, 15.508], [8.84, 3.329, 20.088]]}, "structure_after_r2SCAN": {"cell_angstrom": [10.5, 10.5, 30.0], "elements": "Si O Si O O Si Si O Si O O O O Si O Si O O O O Si O Si O O Si Si Si O O O O Si O O Si O O O Si O O O Si O Si O O O O O O O Si Si O O O O O O O Si Si Si O Si O O Si O O Hf Hf Hf Hf Hf O O O Hf Hf O Hf Hf O O O O O O Hf O O O O O O Hf Hf O Hf O O O O O O Hf O O O Hf O Hf O Hf Hf O O O O O Hf O Hf O O O O O Hf Hf O Hf Hf O O O O O O O O O Dy O O O C O Dy C Dy O O O O Dy O C O C O O O", "tags": "1111001010010000000001011110000101010010101000101011001100011111111100112221222221112211211212121111121211121212221211212212121212211221211121221111111111111111111111", "positions_angstrom": [[7.003, 4.75, 9.144], [4.805, 2.47, 11.86], [0.976, 2.335, 12.029], [10.301, 1.208, 11.853], [0.617, 8.298, 5.823], [5.634, 7.336, 8.503], [5.248, 3.994, 11.447], [6.863, 6.361, 8.953], [9.845, 7.31, 10.977], [8.092, 10.269, 7.899], [0.619, 5.64, 5.958], [5.159, 8.124, 9.866], [3.835, 1.949, 5.332], [0.667, 4.243, 6.788], [4.625, 6.351, 7.677], [8.202, 0.136, 6.304], [4.425, 3.103, 7.574], [7.179, 9.641, 5.492], [0.771, 4.534, 8.387], [8.822, 2.155, 8.533], [4.677, 1.736, 8.412], [5.627, 4.163, 9.871], [8.435, 2.931, 7.166], [2.716, 8.976, 9.338], [10.281, 5.874, 10.355], [2.899, 6.061, 11.712], [3.785, 1.316, 11.218], [1.352, 7.004, 6.418], [7.817, 1.752, 6.181], [5.42, 7.312, 5.331], [9.778, 3.491, 6.466], [0.308, 8.389, 10.19], [3.579, 0.453, 5.975], [6.57, 4.442, 12.34], [2.006, 3.444, 6.356], [3.78, 8.757, 10.527], [9.753, 10.49, 5.824], [1.272, 7.04, 8.052], [3.208, 7.65, 11.532], [5.799, 8.831, 5.897], [4.285, 10.206, 11.202], [2.869, 7.014, 5.87], [2.338, 1.422, 11.84], [7.788, 0.97, 8.947], [6.238, 1.427, 8.736], [0.658, 9.84, 6.32], [8.123, 4.341, 10.239], [2.009, 0.063, 5.766], [0.794, 3.38, 10.769], [0.725, 9.852, 7.929], [8.048, 0.453, 10.442], [8.321, 7.707, 10.822], [3.978, 0.544, 7.553], [3.627, 3.347, 6.178], [9.472, 6.065, 13.545], [1.063, 3.082, 13.417], [5.976, 8.555, 7.49], [4.214, 4.76, 5.579], [7.401, 4.099, 7.689], [1.996, 5.825, 12.968], [10.113, 7.211, 12.604], [3.749, 1.816, 9.702], [8.084, 3.988, 11.822], [0.904, 4.787, 9.97], [8.715, 0.955, 11.914], [4.287, 5.177, 12.002], [1.211, 8.543, 8.87], [8.045, 2.423, 12.109], [4.566, 9.791, 5.414], [4.319, 6.324, 6.074], [3.681, 1.662, 17.301], [2.359, 5.454, 10.306], [7.053, 3.99, 23.35], [9.64, 2.236, 24.448], [4.39, 9.239, 24.441], [2.506, 3.93, 19.522], [9.642, 9.236, 24.446], [8.493, 0.49, 24.874], [5.644, 5.737, 22.865], [2.922, 5.738, 23.06], [1.806, 3.99, 23.352], [4.676, 5.595, 17.118], [3.991, 5.377, 19.629], [10.638, 1.986, 20.708], [9.639, 5.735, 24.447], [5.684, 3.992, 24.824], [9.796, 7.808, 20.307], [8.945, 5.512, 20.016], [0.434, 7.491, 24.814], [4.718, 0.22, 19.951], [6.53, 4.043, 21.131], [1.806, 7.49, 23.344], [1.446, 5.781, 19.164], [8.492, 3.99, 24.876], [3.756, 2.626, 20.275], [0.433, 3.985, 24.822], [10.263, 5.636, 14.922], [5.398, 0.764, 14.274], [2.894, 7.314, 19.413], [5.66, 2.051, 20.6], [6.869, 0.512, 21.284], [7.055, 7.484, 23.346], [4.486, 7.737, 20.549], [2.919, 2.241, 23.064], [6.586, 5.817, 18.954], [9.868, 0.236, 20.236], [5.698, 7.797, 12.904], [0.395, 2.232, 22.866], [5.61, 5.883, 20.744], [8.174, 5.735, 23.054], [6.965, 7.391, 21.209], [5.64, 2.247, 22.865], [7.056, 0.489, 23.346], [2.919, 9.24, 23.053], [0.57, 9.311, 20.735], [5.682, 0.491, 24.813], [7.843, 3.957, 19.12], [5.921, 9.307, 20.643], [8.493, 7.482, 24.874], [8.619, 4.204, 17.31], [8.169, 2.241, 23.059], [3.243, 7.493, 24.871], [1.957, 9.106, 19.227], [4.39, 2.241, 24.45], [1.659, 7.405, 21.245], [1.804, 0.489, 23.346], [6.393, 2.629, 18.902], [3.243, 0.488, 24.872], [1.316, 4.058, 21.183], [0.392, 9.24, 22.86], [5.684, 7.49, 24.817], [8.12, 7.355, 19.251], [8.464, 5.79, 16.217], [3.242, 3.992, 24.881], [4.391, 5.74, 24.45], [0.207, 5.915, 20.758], [5.642, 9.235, 22.858], [3.923, 5.54, 15.307], [3.771, 7.214, 17.641], [6.425, 5.78, 16.174], [0.399, 5.734, 22.867], [1.313, 2.356, 19.082], [0.433, 0.484, 24.82], [8.166, 9.236, 23.064], [8.014, 6.394, 14.186], [5.754, 6.08, 13.985], [10.625, 9.288, 15.539], [5.963, 2.927, 14.894], [1.183, 0.247, 16.998], [0.657, -0.491, 16.264], [3.387, 3.875, 17.487], [1.825, 4.631, 14.667], [4.306, 8.879, 15.446], [2.816, 0.676, 19.13], [1.744, 0.511, 21.22], [9.219, 4.725, 12.64], [7.004, 8.947, 19.084], [8.856, 7.197, 17.433], [6.912, 8.96, 11.758], [2.928, 2.821, 15.563], [5.679, 1.842, 14.585], [8.137, 10.347, 12.872], [3.331, 2.715, 16.732], [3.235, 9.279, 15.249], [5.383, 8.479, 15.635], [9.064, 2.921, 20.222]]}, "notes_on_the_results": {"known_limit": "Where our DFT code holds a lanthanide's 4f shell in the core, it uses pslibrary's PAW files with an added f projector. That projector was set by agreement with VASP, so a repeat in VASP isn't wholly independent. "}, "run_times": ["melt and quench of 2 cells with the learned potential PET-MAD, 64 runs (166 atoms): 3,417 to 6,874 s each on 4 vCPUs (AMD EPYC, Intel Xeon).", "r²SCAN relaxation in our DFT code, 124 runs (166 atoms): 164 to 922 s each on 16 vCPUs (AMD EPYC, Intel Xeon).", "HSE06 single point in our DFT code, 4 runs (166 atoms): 474 to 797 s each on 16 vCPUs (AMD EPYC, Intel Xeon)."]}